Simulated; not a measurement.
{"formula": "Rb2PuBr4", "space_group": "C2/m", "property": "magnetic ground state among collinear orders", "method": {"name": "r²SCAN+rVV10", "program": "dft", "known_error": "On compounds of Ce, Yb and the actinides in our tests, it told rightly whether a magnet has a net moment or is an antiferromagnet in 29 of 41, and gave moments to 30 of 43 that have no magnetic order."}, "notes": ["The moments are spins alone, and a site's is that within a sphere whose radius is about 0.4 of its atom's shortest bond.", "The values with spin–orbit coupling rest on a further run, with no atom moved and the spins started along c. All the others leave it out. A small change in an actinide's spin doesn't show that the coupling matters little.", "The polarisation is averaged over about 0.1 eV.", "A partly filled 5f shell has several states in r²SCAN, and a calculation can end in one that is up to 0.1 eV per atom above the lowest, with another gap and another ranking of the magnetic orders. In our tests, r²SCAN's volumes for metals with moments on plutonium ran from 6% too small to 10% too large. In our tests, r²SCAN put plutonium's dihalides, Pu₂Cl₅ and Pu₂Br₅ 50 to 150 meV per atom below mixtures of the metal and the trihalide. That is doubtful, since a study of the phase diagram of Pu and PuCl₃ found no lower chloride (Los Alamos report LADC-5728).", "The moments on plutonium are the spins alone, without the orbital moment, which opposes the spin and is usually as large or larger. The real moments on plutonium, and their order, may be quite different, and in many such metals they vanish. With five 5f electrons plutonium's real moment is about 1 μB at most, and with six it is zero, so a larger spin here doesn't mean a larger real moment.", "Without a U, r²SCAN+rVV10 can turn an insulating oxide or halide with moments into a metal.", "r²SCAN+rVV10 can give a metal moments that are too large, or that the real one lacks, and can choose the wrong order."], "caution": "Some of these results are doubtful; see the notes after them.", "structure": {"cell": {"a": 13.634, "b": 4.406, "c": 9.224, "beta": 116.28}, "sites": [["Rb", "4i", 0.3474, 0, 0.3251], ["Pu", "2a", 0, 0, 0], ["Br", "4i", 0.0661, 0, 0.3533], ["Br", "4i", 0.3375, 0, 0.9364]], "relaxed_in": "r²SCAN+rVV10", "starting_structure": "a calculated one from the Alexandria database"}, "values": {"magnetic_order": "ferromagnetic", "kind_of_order_is_decided_in_this_method": false, "net_moment_μB_per_formula_unit": 6.0, "magnetisation_T": 0.28, "site_moments_μB": {"Pu": 5.46}, "spin_polarisation_at_fermi_level_percent": 100, "whole_band_gap_of_the_insulating_spin_eV": 4.91, "with_spin_orbit": {"sizes_of_spin_moments_μB": {"Pu": 5.27}, "net_spin_moment_μB_per_formula_unit": 5.87}, "without_it_on_the_same_k_points": {"sizes_of_spin_moments_μB": {"Pu": 5.46}, "net_spin_moment_μB_per_formula_unit": 6.0}, "list_of_orders": [{"order": "parallel spins", "energy_meV_per_magnetic_atom": 0}, {"order": "spins opposed in none of the Pu–Pu pairs at 4.41 Å, none at 7.16 Å and all at 8.98 Å", "energy_meV_per_magnetic_atom": 0.3}, {"order": "spins opposed in none of the Pu–Pu pairs at 4.41 Å, all at 7.16 Å and all at 8.98 Å", "energy_meV_per_magnetic_atom": 4.3}, {"order": "spins opposed in none of the Pu–Pu pairs at 4.41 Å, all at 7.16 Å and none at 8.98 Å", "energy_meV_per_magnetic_atom": 4.7}, {"order": "spins opposed in all of the Pu–Pu pairs at 4.41 Å, half at 7.16 Å and half at 8.98 Å", "energy_meV_per_magnetic_atom": 67}]}, "ground_state": {"method": "r²SCAN+rVV10", "program": "dft", "energy_above_hull_meV_per_atom": 21}, "notes_on_the_results": {"notes": ["By their coarse meshes of k-points, the list's energies can be several meV off.", "The magnetic order is undecided, since the lowest states are too close to rank with confidence. One of them has opposed spins and no net moment, and the values are for another.", "This is the lowest state found from six collinear starts. The list's distances and energies, per Pu, are from rougher runs with fewer k-points, on the structure relaxed from parallel spins. With the full k-points, and relaxed only where that promised a gain, the best other state lies 0.2 meV per Pu higher. The list leaves out further states, from +42 up.", "It is a half-metal, with its gap in the minority spin. DFT can miss strong correlation in the 5f bands of plutonium, so the real states at the Fermi level may be quite different.", "Spin–orbit coupling takes the ground state's density of states at the Fermi level from 0.09 to 0.11 per eV per atom."]}}